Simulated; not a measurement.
{"conductor": "TaN (WC type)", "space_group": "P-6m2 (187)", "shape": "a free-standing (0001) film with both faces ending in Ta", "atoms_in_the_bare_cut's_repeat": "Ta3N2", "cover_on_the_upper_face": "F", "nominal_thickness_nm_at_r²SCAN's_lattice": 0.72, "series": ["The (0001) films of TaN (WC type) with both faces ending in Ta, with F on the upper face", "Covers on the 0.72 nm (0001) film of TaN (WC type) with both faces ending in Ta"], "about": "The ballistic conductance counts the channels that are open along the current, with the atoms at rest. It's the most that this perfect periodic structure could pass, with ideal contacts, and isn't a resistivity: a real line conducts far less once it's longer than a mean free path, and roughness can scatter its surface's states most.", "method": "Plane-wave PAW DFT in VASP, in r²SCAN, PBEsol, RPBE and PBEsol+SOC, at 450 eV, with the datasets N, F and Ta_pv, about 13 Å of vacuum and no dipole correction. The structure is r²SCAN's, and in PBEsol and RPBE it's scaled evenly to that method's own bulk volume, without being relaxed again. PBEsol+SOC adds spin–orbit coupling to PBEsol's converged potential, without further self-consistency. The self-consistent run, which gives the work function, has a Gaussian smearing of 0.06 eV, and k-points that span 60 Å or more. In its fixed potential we took the bands and their slopes at 780 k-points in r²SCAN, on a mesh that is 2 times as fine near the Fermi level. Our own script then continued each level linearly across its cell of that mesh, found the chemical potential at 300 K, and averaged the number of open channels over the electrons' energies. The bulk's values are calculated likewise, along the same direction. The nominal thickness is that of a layer that holds the conductor's atoms at the bulk's mean volume for an atom. The adsorption energy is over the bare film and half of a molecule of F2, at 0 K and with no zero-point energy, so a negative one binds. 1 fΩ m² is 10⁻¹⁵ Ω m², and one quantum is 77.5 µS.", "structure_found_by": "It's a flat cut through the crystal. It keeps r²SCAN's bulk lattice along its plane, in the shortest repeat. PBEsol relaxed all its atoms, both as cut and from a shaken start with no symmetry. The shaken one ended no lower, to within 4 meV, so r²SCAN then relaxed the other. Longer repeats and other packings weren't searched, so it needn't be the lowest form, and a real film might reconstruct or break up. One F atom in each 2 of those repeats was then set on the upper face at 6 places in turn, and the whole film was shaken and relaxed in PBEsol. Those ended up to 0.93 eV apart, and r²SCAN relaxed the lowest, in any symmetry that it nearly had and that cost it no energy. Other coverages, other orders and starts beneath the face weren't tried. The cover has one atom in every 2 repeats of the bare film, or 6.7 per nm². It's perfectly ordered, so it changes the bands but scatters nothing. Its atoms lie 2.9 Å apart, in rows that are 5.1 Å apart and run at 60° to [11-20] and 30° to [1-100]. r²SCAN's relaxation has 0.1 eV of smearing, and k-points that span 40 Å or more. With those it also tried a start with parallel moments and one with mixed signs. The cell is 0.004 eV lower with moments, so it was relaxed again with them, and the other methods start from those. Each method's final run also started from larger moments, whose state is taken, with no further relaxation, if it's over 3 meV lower. Another magnetic order may be lower still. The bare film, with which it's compared, is magnetic.", "tests": "Our sums gave free electrons' exact conductance within 1% in one, two and three dimensions, but they can miscount at a node or a small gap, usually upwards, unless the mesh there is very fine. Several metals' bulk conductances are within about 1% of those that a second code, our DFT code, gave by another method, and CoSi's and CuAl2's within 3%. A finer mesh moved most tested bulks' by at most about 1%. In seven films, of Cu, Ru, Mo, NiAl, MoP, CoSi and NbAs, a cutoff of 600 eV, 5 Å more vacuum, denser k-points or a finer mesh for the bands moved r²SCAN's conductance by at most 1.1%, its excess energy by 0.4% and its work function by 0.03 eV (0.7%). ", "lab_check": "The conductance hasn't been checked against measurements. The work functions missed our check, on 24 clean faces of ten elements, in films of 1.5 nm or more, against Derry, Kern and Worth's recommended values (as arXiv:1902.07811 quotes them). On average r²SCAN's were 0.28 eV (5.9%) off, PBEsol's 0.20 eV (4.2%) and RPBE's 0.41 eV (8.7%), mostly too low, where our mark was 5%. Their changes between faces were 38 to 43% off, against a mark of 35%, though about 89% had the right sign.", "doubts": ["Some of these results are doubtful; see the notes after them."], "results": {"r²SCAN": {"ballistic_conductance_along": {"[11-20]": {"in_quanta_of_2e2_over_h_per_nm_of_width": 4.08, "per_area_of_the_cross_section_per_fOhm_m2": 0.438, "the_bulk's_per_fOhm_m2": 0.0358, "over_the_bulk's": 12.3, "over_the_bare_film's": 0.669, "quanta_with_the_chemical_potential_shifted_by_eV": {"-0.2": 5.48, "-0.1": 4.76, "+0.1": 3.14, "+0.2": 2.61}, "percent_in_the_up_spin": 27, "conductivity_over_the_bulk's_if_all_states_had_one_lifetime": 11.3}, "[1-100]": {"in_quanta_of_2e2_over_h_per_nm_of_width": 4.05, "per_area_of_the_cross_section_per_fOhm_m2": 0.435, "the_bulk's_per_fOhm_m2": 0.0358, "over_the_bulk's": 12.2, "over_the_bare_film's": 0.683, "quanta_with_the_chemical_potential_shifted_by_eV": {"-0.2": 5.54, "-0.1": 4.75, "+0.1": 3.15, "+0.2": 2.62}, "percent_in_the_up_spin": 27, "conductivity_over_the_bulk's_if_all_states_had_one_lifetime": 11.7}}, "density_of_states_at_the_chemical_potential_per_eV_and_atom_of_the_conductor": 0.306, "the_bulk's_density_of_states": 0.0277, "mean_of_the_two_faces'_work_functions_eV": 4.84, "adsorption_energy_eV_per_atom": -5.24, "moments_in_the_atoms'_spheres_muB": {"least": 0.0, "most": 0.17, "sum": 0.36}, "another_state_of_the_spins": {"from": "the relaxation's own state, so the values above are from larger starting moments", "the_cell's_energy_over_the_state_above_eV": 0.006, "moments_muB": "none", "conductance_per_area_per_fOhm_m2": {"[11-20]": 0.503, "[1-100]": 0.505}}}, "PBEsol": {"lengths_scaled_by": 0.9952, "ballistic_conductance_along": {"[11-20]": {"in_quanta_of_2e2_over_h_per_nm_of_width": 4.58, "per_area_of_the_cross_section_per_fOhm_m2": 0.494, "the_bulk's_per_fOhm_m2": 0.0464, "over_the_bulk's": 10.6, "over_the_bare_film's": 0.556, "quanta_with_the_chemical_potential_shifted_by_eV": {"-0.2": 6.27, "-0.1": 5.44, "+0.1": 3.9, "+0.2": 3.34}, "conductivity_over_the_bulk's_if_all_states_had_one_lifetime": 9.39}, "[1-100]": {"in_quanta_of_2e2_over_h_per_nm_of_width": 4.62, "per_area_of_the_cross_section_per_fOhm_m2": 0.498, "the_bulk's_per_fOhm_m2": 0.0464, "over_the_bulk's": 10.7, "over_the_bare_film's": 0.565, "quanta_with_the_chemical_potential_shifted_by_eV": {"-0.2": 6.2, "-0.1": 5.45, "+0.1": 3.94, "+0.2": 3.38}, "conductivity_over_the_bulk's_if_all_states_had_one_lifetime": 9.75}}, "density_of_states_at_the_chemical_potential_per_eV_and_atom_of_the_conductor": 0.315, "the_bulk's_density_of_states": 0.0345, "mean_of_the_two_faces'_work_functions_eV": 4.82, "adsorption_energy_eV_per_atom": -4.91, "moments_in_the_atoms'_spheres_muB": "none"}, "RPBE": {"lengths_scaled_by": 1.0087, "ballistic_conductance_along": {"[11-20]": {"in_quanta_of_2e2_over_h_per_nm_of_width": 4.63, "per_area_of_the_cross_section_per_fOhm_m2": 0.493, "the_bulk's_per_fOhm_m2": 0.0413, "over_the_bulk's": 11.9, "over_the_bare_film's": 0.565, "quanta_with_the_chemical_potential_shifted_by_eV": {"-0.2": 6.56, "-0.1": 5.59, "+0.1": 3.69, "+0.2": 2.92}, "conductivity_over_the_bulk's_if_all_states_had_one_lifetime": 10.2}, "[1-100]": {"in_quanta_of_2e2_over_h_per_nm_of_width": 4.67, "per_area_of_the_cross_section_per_fOhm_m2": 0.497, "the_bulk's_per_fOhm_m2": 0.0413, "over_the_bulk's": 12.0, "over_the_bare_film's": 0.573, "quanta_with_the_chemical_potential_shifted_by_eV": {"-0.2": 6.54, "-0.1": 5.59, "+0.1": 3.73, "+0.2": 2.93}, "conductivity_over_the_bulk's_if_all_states_had_one_lifetime": 10.5}}, "density_of_states_at_the_chemical_potential_per_eV_and_atom_of_the_conductor": 0.353, "the_bulk's_density_of_states": 0.034, "mean_of_the_two_faces'_work_functions_eV": 4.66, "adsorption_energy_eV_per_atom": -4.52, "moments_in_the_atoms'_spheres_muB": "none"}, "PBEsol+SOC": {"lengths_scaled_by": 0.9952, "ballistic_conductance_along": {"[11-20]": {"in_quanta_of_2e2_over_h_per_nm_of_width": 4.33, "per_area_of_the_cross_section_per_fOhm_m2": 0.468, "the_bulk's_per_fOhm_m2": 0.019, "over_the_bulk's": 24.6, "over_the_bare_film's": 0.531, "quanta_with_the_chemical_potential_shifted_by_eV": {"-0.2": 5.39, "-0.1": 4.92, "+0.1": 3.62, "+0.2": 2.87}, "conductivity_over_the_bulk's_if_all_states_had_one_lifetime": 23.4}, "[1-100]": {"in_quanta_of_2e2_over_h_per_nm_of_width": 4.38, "per_area_of_the_cross_section_per_fOhm_m2": 0.472, "the_bulk's_per_fOhm_m2": 0.019, "over_the_bulk's": 24.9, "over_the_bare_film's": 0.543, "quanta_with_the_chemical_potential_shifted_by_eV": {"-0.2": 5.4, "-0.1": 4.93, "+0.1": 3.68, "+0.2": 2.93}, "conductivity_over_the_bulk's_if_all_states_had_one_lifetime": 24.4}}, "density_of_states_at_the_chemical_potential_per_eV_and_atom_of_the_conductor": 0.297, "the_bulk's_density_of_states": 0.0251}}, "agreement_on_the_conductance_per_area": {"[11-20]": {"range_across_methods_as_percent_of_their_mean": 12, "it_is": "above the bulk's in every method"}, "[1-100]": {"range_across_methods_as_percent_of_their_mean": 13, "it_is": "above the bulk's in every method"}}, "inside_the_film": {"about": "In r²SCAN. The shares of the conductance along [11-20] weigh each state by its projections on the atoms' spheres, which favour d orbitals.", "layers": 5, "spacings_of_the_top_layers_in_the_bulk_and_here_A": [[1.443, 1.424], [1.443, 1.46], [1.443, 1.41]], "the_cover": {"atoms_per_nm2": 6.7, "height_over_the_conductor's_highest_atom_A": 1.37, "bonds_within_1.25_times_its_shortest_A": {"Ta": [2.19, 2.2, 2.2]}, "percent_of_the_conductance": 0.8}, "percent_of_the_conductance_by_layer_from_the_top": [["Ta2", 19.0], ["N2", 1.1], ["Ta2", 6.9], ["N2", 2.6], ["Ta2", 69.6]]}, "structure_in_r²SCAN": {"repeat_A": [[4.4058, 2.5437, 0.0], [-1.4686, 2.5437, 0.0]], "currents'_directions": {"[11-20]": [1.0, 0.0, 0.0], "[1-100]": [0.0, -1.0, 0.0]}, "atoms_A": [["Ta", -0.028, 0.02, 7.492], ["N", 2.909, 1.715, 8.974], ["Ta", -0.028, 0.02, 10.381], ["N", 2.902, 1.711, 11.853], ["Ta", -0.002, 0.035, 13.26], ["Ta", 1.441, 2.563, 7.493], ["N", 4.378, 4.259, 8.968], ["Ta", 1.439, 2.562, 10.381], ["N", 4.384, 4.263, 11.829], ["Ta", 1.402, 2.541, 13.27], ["F", 2.929, 1.727, 14.636]], "their_moments_muB": [0.0, 0.0, 0.0, 0.0, 0.0, 0.0, 0.0, 0.0, 0.0]}, "notes_on_the_results": {"doubts": ["It has moments in r²SCAN, unlike the bulk in these runs. r²SCAN tends to overestimate a metal's moments, so they may be too large or spurious.", "The methods differ by over half on the largest moment, which is part of their spread.", "In r²SCAN two starts ended in different states of the spins. "]}, "run_times": ["r²SCAN relaxation of a bulk crystal, in VASP, 4 runs (1 to 2 atoms): 11 to 44 s each on 16 vCPUs (AMD EPYC, Intel Xeon).", "r²SCAN bands of a bulk crystal, in VASP (2 atoms): 494 s on 16 vCPUs (AMD EPYC).", "PBEsol relaxation of a bulk crystal, in VASP, 4 runs (1 to 2 atoms): 5 to 15 s each on 16 vCPUs (AMD EPYC, Intel Xeon).", "PBEsol bands of a bulk crystal, in VASP (2 atoms): 133 s on 16 vCPUs (Intel Xeon).", "RPBE relaxation of a bulk crystal, in VASP, 4 runs (1 to 2 atoms): 8 to 30 s each on 16 vCPUs (AMD EPYC).", "RPBE bands of a bulk crystal, in VASP (2 atoms): 160 s on 16 vCPUs (AMD EPYC).", "PBEsol bands with spin–orbit coupling of a bulk crystal, in VASP (2 atoms): 772 s on 16 vCPUs (AMD EPYC).", "PBEsol relaxation of a film, in VASP, 9 runs (5 to 11 atoms): 47 to 723 s each on 16 vCPUs (AMD EPYC, Intel Xeon).", "r²SCAN relaxation of a film, in VASP, 4 runs (5 to 11 atoms): 73 to 442 s each on 16 vCPUs (AMD EPYC, Intel Xeon).", "r²SCAN single point of a film, in VASP, 8 runs (5 to 11 atoms): 110 to 816 s each on 16 vCPUs (AMD EPYC, Intel Xeon).", "r²SCAN bands of a film, in VASP, 4 runs (5 to 11 atoms): 361 to 10,833 s each on 16 vCPUs (AMD EPYC, Intel Xeon).", "r²SCAN single point of a bulk crystal, in VASP, 2 runs (1 to 2 atoms): 32 to 65 s each on 16 vCPUs (Intel Xeon).", "PBEsol bands of a film, in VASP, 2 runs (5 to 11 atoms): 162 to 3,288 s each on 16 vCPUs (AMD EPYC, Intel Xeon).", "PBEsol single point of a film, in VASP, 4 runs (5 to 11 atoms): 84 to 584 s each on 16 vCPUs (AMD EPYC, Intel Xeon).", "PBEsol single point of a bulk crystal, in VASP, 2 runs (1 to 2 atoms): 11 to 13 s each on 16 vCPUs (AMD EPYC).", "RPBE bands of a film, in VASP, 2 runs (5 to 11 atoms): 304 to 3,516 s each on 16 vCPUs (AMD EPYC).", "RPBE single point of a film, in VASP, 4 runs (5 to 11 atoms): 78 to 652 s each on 16 vCPUs (AMD EPYC, Intel Xeon).", "RPBE single point of a bulk crystal, in VASP, 2 runs (1 to 2 atoms): 8 to 24 s each on 16 vCPUs (AMD EPYC).", "PBEsol bands with spin–orbit coupling of a film, in VASP, 2 runs (5 to 11 atoms): 280 to 5,099 s each on 16 vCPUs (AMD EPYC, Intel Xeon).", "r²SCAN relaxation of a molecule, in VASP, 2 runs (2 atoms): 22 to 31 s each on 16 vCPUs (AMD EPYC).", "r²SCAN single point of a molecule, in VASP (2 atoms): 42 s on 16 vCPUs (AMD EPYC).", "PBEsol relaxation of a molecule, in VASP, 2 runs (2 atoms): 6 to 47 s each on 16 vCPUs (AMD EPYC).", "PBEsol single point of a molecule, in VASP (2 atoms): 12 s on 16 vCPUs (AMD EPYC).", "RPBE relaxation of a molecule, in VASP, 2 runs (2 atoms): 8 to 17 s each on 16 vCPUs (AMD EPYC).", "RPBE single point of a molecule, in VASP (2 atoms): 12 s on 16 vCPUs (AMD EPYC)."]}